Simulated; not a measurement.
{"film": "amorphous In–Zn oxide (In:Zn = 5:1)", "defect": "one added H", "method": "Plane-wave PAW DFT in VASP 6.6.1, with the potentials In_d, Ga_d_GW, Zn, O and H, at 450 eV, in a periodic amorphous cell of about 72 metal atoms, made self-consistent at the one k-point (¼, ¼, ¼). Each run begins with a rough one in PBEsol, which in a charged cell gives a BRMIX warning, as it starts from neutral atoms. Every run is a single point at a structure that r²SCAN relaxed in our DFT code, in a cell that a learned potential had quenched. A defect's structure is a minimum from a search about one site. It needn't be the lowest there, nor its charge the stable one. The cell has one defect for about 100 O, and a uniform background cancels any charge. Its O are matched to the perfect film's by the least movement, which also names any vacant site, and a distance from the defect is from the nearest of that site and its H. r²SCAN and LAK are meta-GGAs, and HSE06 is a screened hybrid. A quadrupole coupling, as NMR sees it, is C_Q = eQV_zz/h, where V_zz is the largest principal value in size of the electric field gradient at the nucleus, with the atoms at rest and no spin. η is that tensor's asymmetry, from 0 to 1, and near 1 the sign of C_Q means little. Q is 2.85783 for ²H, −25.58 for ¹⁷O, 772 for ¹¹⁵In, 107 for ⁷¹Ga and 122 for ⁶⁷Zn, in mb (Pyykkö, Mol. Phys. 116, 1328, 2018), the last good to 8%. The cores are frozen, so their polarisation is left out. The atoms described are any H, any hydroxyl's O, the nearest metal to any H on metal and, where electrons are trapped, the nearby metal or pair of metals whose spheres gain most s electrons in r²SCAN. Beside an H, those must also match the metals that hold the electrons in our DFT code. If that leaves no O or no metal, the most changed one is added, which is that within 4 Å whose 1s level the defect moves most, up or down. In, Ga and Zn count as bonded to O within 2.65, 2.35 and 2.5 Å, and to H within 2.45, 2.2 and 2.25, and H to O within 1.3.", "film's_making": "The film is modelled by 7 cubic, periodic and stoichiometric cells of 174 atoms, with no surface and no hydrogen of their own. A learned potential cooled each from a melt, at 30 K/ps from 1,900 to 700 K, at no pressure. Most compositions were cooled more slowly, but those like this one then tend to crystallise. 1 more of this film's cells was dropped for beginning to crystallise. r²SCAN relaxed the cells to zero pressure, though a cube keeps a shear stress of about 1 GPa, and aged them: it put a vacancy (neutral, and +2) or a proton at each O, or a hydride beside each metal atom, relaxed, undid that and relaxed again, and kept any form that was over 0.04 eV lower with no O–O or metal–metal bond. A wider search can still find lower ones. A sputtered or ALD film isn't made so, and its structure may differ.", "known_errors": "Against PySCF's r²SCAN with all electrons in 11 small molecules, the gradients at In, Ga and Zn were on average 10 to 12% too small with the usual potentials, and 2 to 4% with semicore ones, which free the next s and p shells. With either they were about 4% too small at O, and 3% too large at H. In four cells of amorphous InGaZnO₄, semicore potentials raised In's by 10%, Ga's by 9% and Zn's by 4%. No value here is corrected for that. In five defects' cells with the usual potentials, a cutoff of 600 eV or four k-points moved an element's in r²SCAN by under 1% on average. No larger cell was tried, and no second code has repeated a film.", "lab_check": "Against seven measured couplings of Zn, Ga and O in crystalline oxides and hydroxides, r²SCAN's median miss was 20%, which misses our bar of 15%, LAK's 20% and HSE06's 18%. r²SCAN's were 20 to 26% too small at three Ga, 43% at the one Zn, and up to 17% too large at three O. With semicore potentials, which we tried afterwards, its median miss was 18%. We found none at In or H, or in a film.", "series": "Quadrupole couplings: added H atoms in amorphous In–Zn oxide (In:Zn = 5:1)", "cell": {"name": "cell 3, site 139", "atoms_with_no_defect": "In60 Zn12 O102", "side_Å": 13.24, "film's_density_g/cm³": 6.63}, "charge": "+1", "hydrogen_is": "a hydroxyl", "atoms_within_4_Å_of_the_defect_or_described_below,_by_their_numbers_in_this_cell,_xyz_in_Å": "H 174: 0.00 0.00 0.00; O 139: 0.55 -0.72 -0.36; O 80: -0.50 2.25 0.84; In 22: -0.83 -2.19 -1.34; Zn 65: -2.27 1.32 0.63; O 147: -2.27 -0.33 1.58; In 47: 0.90 -2.29 1.38; In 20: 1.42 0.04 -2.53; O 152: -0.01 1.56 -2.62; O 84: -2.60 -0.97 -1.37; In 50: 2.84 0.87 1.11; O 97: 3.04 0.22 -0.95; O 160: -0.87 -3.04 0.56; In 29: -0.52 2.96 -1.15; O 171: -0.46 -0.98 -3.09; O 96: 2.40 -0.94 2.05; O 113: -2.39 1.93 -1.26; In 3: -2.09 0.51 -2.92; Zn 69: -1.90 -2.24 2.23; O 119: 2.19 -3.19 -0.06; O 156: 2.44 2.95 0.74", "about_this_form": ["A wider search in r²SCAN has since found a lower form at this site and charge.", "The film doesn't go back once this defect is undone, so its changes include a lasting rearrangement."], "nuclei": [{"nucleus": "²H of atom 174", "is": "a hydroxyl's H", "neighbours_(and_how_many_O_each_metal_has)": "nearest O at 0.971 and 2.45 Å; its O has In at 2.24 Å (6 O), In at 2.37 Å (6 O), In at 2.46 Å (6 O)", "C_Q_MHz": {"r²SCAN": 0.291, "LAK": 0.292, "HSE06": 0.292}, "η": {"r²SCAN": 0.02, "LAK": 0.02, "HSE06": 0.02}}, {"nucleus": "¹⁷O of atom 139", "is": "a hydroxyl's O", "neighbours_(and_how_many_O_each_metal_has)": "In at 2.24 Å (6 O), In at 2.37 Å (6 O), In at 2.46 Å (6 O); H at 0.971 Å", "from_the_defect_Å": 0.97, "in_the_perfect_film": "Zn at 2.07 Å (4 O), In at 2.16 Å (5 O), In at 2.19 Å (6 O), In at 2.33 Å (6 O)", "moved_from_there_Å": 0.29, "in_the_perfect_film_in_r²SCAN": {"C_Q_MHz": -1.97, "η": 0.68}, "C_Q_MHz": {"r²SCAN": -6.77, "LAK": -7.07, "HSE06": -6.73}, "η": {"r²SCAN": 0.32, "LAK": 0.29, "HSE06": 0.32}}, {"nucleus": "⁶⁷Zn of atom 69", "is": "the most changed metal within 4 Å", "neighbours": "O at 2.02, 2.03, 2.05, 2.08 and 2.12 Å; nearest metal Zn at 2.92 Å", "from_the_defect_Å": 3.69, "in_the_perfect_film": "O at 1.93, 1.94, 2.01 and 2.05 Å; nearest metal Zn at 2.97 Å", "moved_from_there_Å": 0.17, "in_the_perfect_film_in_r²SCAN": {"C_Q_MHz": 21.2, "η": 0.76}, "C_Q_MHz": {"r²SCAN": 19.7, "LAK": 20.2, "HSE06": 19.7}, "η": {"r²SCAN": 0.27, "LAK": 0.27, "HSE06": 0.3}}], "other_atoms_within_4_Å": {"columns": "the atom (and its neighbours), its distance from the defect in Å, C_Q in MHz in the perfect film in r²SCAN, the same here in r²SCAN, LAK and HSE06, and η here in r²SCAN", "rows": ["O 80 (In2Zn, was In3Zn) 2.45 2.56 4.43 4.00 4.68 0.53", "In 22 (6 O) 2.69 -148 -176 -176 -187 0.77", "Zn 65 (4 O) 2.70 -18.3 37.5 38.5 38.1 0.50", "O 147 (InZn3) 2.78 2.03 3.20 2.96 3.38 0.51", "In 47 (6 O, was 5 O) 2.82 246 340 339 356 0.26", "In 20 (6 O) 2.90 -240 -248 -247 -262 0.57", "O 152 (In4) 3.05 2.59 2.99 2.89 3.09 0.26", "O 84 (In4) 3.10 -1.49 -1.40 -1.31 -1.47 0.74", "In 50 (5 O) 3.17 327 279 275 294 0.45", "O 97 (In4) 3.19 1.71 -1.43 -1.26 -1.57 0.68", "O 160 (In3Zn, was In4) 3.21 -1.40 3.52 3.25 3.77 0.32", "In 29 (5 O) 3.22 144 136 134 142 0.58", "O 171 (In4) 3.28 -2.52 -2.22 -2.11 -2.33 0.48", "O 96 (In3) 3.30 5.08 4.78 4.35 5.11 0.71", "O 113 (In3Zn) 3.32 -3.03 2.33 2.14 2.47 0.41", "In 3 (7 O) 3.62 170 160 160 169 0.93", "O 119 (In4) 3.87 1.26 1.96 1.84 2.03 0.46", "O 156 (In4) 3.90 2.62 -2.03 -1.95 -2.11 0.34"]}, "run_times": ["r²SCAN ground state, with core levels and field gradients, in VASP, 2 runs (174 to 175 atoms): 604 to 826 s each on 16 vCPUs (AMD EPYC).", "LAK ground state, with core levels and field gradients, in VASP (175 atoms): 941 s on 16 vCPUs (AMD EPYC).", "HSE06 ground state, with core levels and field gradients, in VASP (175 atoms): 2,857 s on 16 vCPUs (AMD EPYC)."]}